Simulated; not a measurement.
{"formula": "DyPdGe", "space_group": "Imm2", "property": "orbital make-up of the electronic states", "method": {"name": "r²SCAN, with Löwdin's projections of the states", "program": "our DFT code", "known_error": "In our tests on 61 crystals, our DFT code and VASP agreed within 0.05 eV on a centre and 1 point on a share nine times in ten, but another choice of orbitals often changes a share by 10 to 60% of itself, and typically moves a centre by 0.1 eV, or by 0.3 for an early metal's d and 0.7 for a metal's p."}, "notes": ["Our DFT code projects the states on free atoms' orbitals, made orthogonal by Löwdin's method, and our own script averages over energy, so counts and shares are approximate.", "A shell's centre is the mean energy of the middle 80% of its filled states, over all its element's atoms, and its marks are the means around their 10% and 90% points. Its count includes its share of the bonds, so a formally empty shell has one too.", "Energies are from the Fermi level, and states are counted down to −12 eV, or −17 for Dy 5d, Ge 4s and Ge 4p. A shell may have gaps between its marks, so its centre is a mean and needn't be a level. Weight in a distant band can pull a mark far out, and the centre too.", "Densities of states are of both spins, and are converged to about 5%, except beside narrow peaks and in dips. Those at the Fermi level are averaged over about 0.1 eV, so beside a steep edge they take in its tail.", "The rest of the states lies in shells that aren't named, such as most elements' outer s, or in no orbital, as between the atoms. Most metals' empty p shells aren't projected on, so their neighbours' counts and shares take in part of that weight.", "The d shell of Dy is wide enough to take in part of the neighbours' states, so its weight in the filled states and at the Fermi level can be too high.", "The remaining notes are on the crystal's structure and ground state.", "Dy is calculated as trivalent, with its 4f electrons held in the core, so their moment and levels are left out. Its PAW file is pslibrary's, regenerated with an added f projector that was set by agreement with VASP."], "values": {"filled_shells": {"Dy 5d": {"electrons_per_atom": 2.1, "centre_eV": -2.7, "lower_mark_eV": -7.3, "upper_mark_eV": -0.5}, "Pd 4d": {"electrons_per_atom": 9.2, "centre_eV": -3.55, "lower_mark_eV": -4.7, "upper_mark_eV": -2.1}, "Ge 4s": {"electrons_per_atom": 1.4, "centre_eV": -8.92, "lower_mark_eV": -10.2, "upper_mark_eV": -4.2}, "Ge 4p": {"electrons_per_atom": 3.1, "centre_eV": -2.88, "lower_mark_eV": -5.1, "upper_mark_eV": -0.6}}, "states_at_the_fermi_level_per_eV_per_atom": 0.36, "mean_states_per_eV_per_atom_in_ranges_from_the_fermi_level": {"−1.5 to 0 eV": 0.55, "−0.3 to 0 eV": 0.33, "0 to 0.3 eV": 0.32, "0 to 1.5 eV": 0.44}, "shares_at_the_fermi_level_percent": {"Dy 5d": 38, "Ge 4p": 35, "Pd 4d": 19, "Ge 4s": 1, "the rest": 6}, "states_at_the_fermi_level_per_eV_per_atom_of_its_element": {"Dy 5d": 0.41, "Pd 4d": 0.21, "Ge 4s": 0.016, "Ge 4p": 0.39}}, "structure": {"cell": {"a": 4.374, "b": 20.967, "c": 7.572}, "sites": [["Dy", "2a", 0, 0, 0], ["Dy", "2b", 0, 0.5, 0.0812], ["Dy", "4d", 0, 0.1664, 0.0822], ["Dy", "4d", 0, 0.3326, 0.0081], ["Pd", "4d", 0, 0.0726, 0.371], ["Pd", "4d", 0, 0.2337, 0.7152], ["Pd", "4d", 0, 0.3955, 0.3749], ["Ge", "4d", 0, 0.0928, 0.7034], ["Ge", "4d", 0, 0.2646, 0.3859], ["Ge", "4d", 0, 0.4355, 0.7023]], "relaxed_in": "r²SCAN", "starting_structure": "a calculated one from the Materials Project"}, "ground_state": {"method": "r²SCAN", "program": "our DFT code", "energy_above_hull_meV_per_atom": 0, "magnetic_order_without_4f_moments": "none"}, "notes_on_the_results": {"notes": ["Within 1.5 eV of the Fermi level the density of states, per eV and atom and averaged over about 0.1 eV, is highest (0.82) at −1.45 eV. Within 1.5 eV of the Fermi level it is lowest (0.21) at +0.40 eV."]}, "run_times": {"this_property": ["Our DFT code, r²SCAN single point with density of states (18 atoms, 8×8×8 k-mesh, 15×15×15 k-mesh for the density of states): 5.8 min on 16 vCPUs (AMD EPYC)."]}}